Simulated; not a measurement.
{"formula": "C10H12ClN3O", "space_group": "P-1", "property": "electric field gradients and quadrupole couplings", "method": {"name": "r²SCAN+rVV10", "program": "dft", "known_error": "In our tests on 74 crystals, 83 quadrupole couplings of various elements lay typically 10% from the measured ones, and within 25% four times in five, though small ones can be far off."}, "notes": ["The gradients are for atoms at rest. Vzz is the tensor's principal value of largest size. A coupling is the size of eQVzz/h, for the isotope's tabulated quadrupole moment Q (Stone, IAEA, INDC(NDS)-0833, 2021). A site's number counts its element's sites in the structure's order.", "Our tests had no ²H, and no ¹⁴N in a molecule. Where water or a CH₃, NH₃ or NH₄ group turns, a measured coupling is an average, and can be far smaller.", "The remaining notes are on the crystal's structure and ground state.", "In a crystal of molecules, the gap in r²SCAN+rVV10 was typically 35 to 45% narrower than by G₀W₀ in our tests."], "caution": "Some of these results are doubtful; see the notes after them.", "values": {"sites": {"C1": {"Vzz_1e21_V_per_m2": 2.95, "asymmetry": 0.42}, "C2": {"Vzz_1e21_V_per_m2": 2.84, "asymmetry": 0.11}, "C3": {"Vzz_1e21_V_per_m2": 3.28, "asymmetry": 0.24}, "C4": {"Vzz_1e21_V_per_m2": 3.4, "asymmetry": 0.06}, "C5": {"Vzz_1e21_V_per_m2": -1.86, "asymmetry": 0.82}, "C6": {"Vzz_1e21_V_per_m2": 2.98, "asymmetry": 0.76}, "C7": {"Vzz_1e21_V_per_m2": 3.18, "asymmetry": 0.1}, "C8": {"Vzz_1e21_V_per_m2": 3.03, "asymmetry": 0.2}, "C9": {"Vzz_1e21_V_per_m2": -2.15, "asymmetry": 0.97}, "C10": {"Vzz_1e21_V_per_m2": 3.28, "asymmetry": 0.16}, "H1": {"Vzz_1e21_V_per_m2": 3.16, "asymmetry": 0.12, "isotope": "2H", "quadrupole_coupling_size_MHz": 0.218, "highest_NQR_line_MHz": 0.171}, "H2": {"Vzz_1e21_V_per_m2": 2.66, "asymmetry": 0.07, "isotope": "2H", "quadrupole_coupling_size_MHz": 0.184, "highest_NQR_line_MHz": 0.141}, "H3": {"Vzz_1e21_V_per_m2": 2.86, "asymmetry": 0.04, "isotope": "2H", "quadrupole_coupling_size_MHz": 0.198, "highest_NQR_line_MHz": 0.15}, "H4": {"Vzz_1e21_V_per_m2": 2.8, "asymmetry": 0.06, "isotope": "2H", "quadrupole_coupling_size_MHz": 0.193, "highest_NQR_line_MHz": 0.148}, "H5": {"Vzz_1e21_V_per_m2": 2.48, "asymmetry": 0.06, "isotope": "2H", "quadrupole_coupling_size_MHz": 0.172, "highest_NQR_line_MHz": 0.131}, "H6": {"Vzz_1e21_V_per_m2": 2.85, "asymmetry": 0.05, "isotope": "2H", "quadrupole_coupling_size_MHz": 0.197, "highest_NQR_line_MHz": 0.15}, "H7": {"Vzz_1e21_V_per_m2": 2.74, "asymmetry": 0.09, "isotope": "2H", "quadrupole_coupling_size_MHz": 0.189, "highest_NQR_line_MHz": 0.146}, "H8": {"Vzz_1e21_V_per_m2": 2.76, "asymmetry": 0.07, "isotope": "2H", "quadrupole_coupling_size_MHz": 0.191, "highest_NQR_line_MHz": 0.146}, "H9": {"Vzz_1e21_V_per_m2": 2.53, "asymmetry": 0.25, "isotope": "2H", "quadrupole_coupling_size_MHz": 0.175, "highest_NQR_line_MHz": 0.142}, "H10": {"Vzz_1e21_V_per_m2": 2.87, "asymmetry": 0.09, "isotope": "2H", "quadrupole_coupling_size_MHz": 0.198, "highest_NQR_line_MHz": 0.153}, "H11": {"Vzz_1e21_V_per_m2": 2.67, "asymmetry": 0.07, "isotope": "2H", "quadrupole_coupling_size_MHz": 0.184, "highest_NQR_line_MHz": 0.141}, "H12": {"Vzz_1e21_V_per_m2": 3.08, "asymmetry": 0.24, "isotope": "2H", "quadrupole_coupling_size_MHz": 0.213, "highest_NQR_line_MHz": 0.172}, "O": {"Vzz_1e21_V_per_m2": -13.3, "asymmetry": 0.58, "isotope": "17O", "quadrupole_coupling_size_MHz": 8.24, "highest_NQR_line_MHz": 2.34}, "N1": {"Vzz_1e21_V_per_m2": -5.7, "asymmetry": 0.59, "isotope": "14N", "quadrupole_coupling_size_MHz": 2.82, "highest_NQR_line_MHz": 2.53}, "N2": {"Vzz_1e21_V_per_m2": -6.73, "asymmetry": 0.53, "isotope": "14N", "quadrupole_coupling_size_MHz": 3.33, "highest_NQR_line_MHz": 2.94}, "N3": {"Vzz_1e21_V_per_m2": -7.95, "asymmetry": 0.29, "isotope": "14N", "quadrupole_coupling_size_MHz": 3.93, "highest_NQR_line_MHz": 3.24}, "Cl": {"Vzz_1e21_V_per_m2": -2.25, "asymmetry": 0.79, "Vzz_axis": "at 83° to the line to its nearest atom, an H", "isotope": "35Cl", "quadrupole_coupling_size_MHz": 4.44, "highest_NQR_line_MHz": 2.44}}}, "structure": {"cell": {"a": 6.986, "b": 7.813, "c": 10.041, "alpha": 89.04, "beta": 71.56, "gamma": 73.22}, "sites": [["C", "2i", 0.0184, 0.0013, 0.2525], ["C", "2i", 0.0269, 0.1222, 0.6511], ["C", "2i", 0.0701, 0.7996, 0.7373], ["C", "2i", 0.0778, 0.6968, 0.3066], ["C", "2i", 0.166, 0.9434, 0.1181], ["C", "2i", 0.177, 0.1028, 0.0435], ["C", "2i", 0.2218, 0.6395, 0.1713], ["C", "2i", 0.2684, 0.7626, 0.0745], ["C", "2i", 0.3142, 0.2548, 0.8385], ["C", "2i", 0.4701, 0.3579, 0.614], ["H", "2i", 0.0115, 0.3721, 0.0931], ["H", "2i", 0.0355, 0.7339, 0.6559], ["H", "2i", 0.0471, 0.5966, 0.38], ["H", "2i", 0.142, 0.0824, 0.5465], ["H", "2i", 0.241, 0.7566, 0.7194], ["H", "2i", 0.297, 0.4972, 0.1435], ["H", "2i", 0.3321, 0.4115, 0.5798], ["H", "2i", 0.3787, 0.7193, 0.9687], ["H", "2i", 0.398, 0.9782, 0.8567], ["H", "2i", 0.3943, 0.6985, 0.4792], ["H", "2i", 0.4972, 0.4655, 0.6665], ["H", "2i", 0.4846, 0.9153, 0.3303], ["O", "2i", 0.2131, 0.4064, 0.8952], ["N", "2i", 0.0423, 0.2454, 0.1248], ["N", "2i", 0.3039, 0.1007, 0.912], ["N", "2i", 0.4439, 0.2165, 0.706], ["Cl", "2i", 0.3932, 0.2123, 0.308]], "relaxed_in": "r²SCAN+rVV10", "starting_structure": "a measured one from the Crystallography Open Database"}, "ground_state": {"method": "r²SCAN+rVV10", "program": "dft", "energy_above_hull_meV_per_atom": 151, "magnetic_order": "none"}, "notes_on_the_results": {"notes": ["By Löwdin's projections, Cl's p orbital along the axis of Vzz holds 1.94 electrons, and the two across it 1.89 each on average. These counts move charge from anions to cations, so they compare only between sites with like neighbours, and to about 0.03 electron. In our tests an imbalance of under 0.2 electron followed the gradient poorly.", "Where the asymmetry is near 1, Vzz's sign and axis say little."]}, "run_times": {"this_property": ["r²SCAN+rVV10 single point with electric field gradients (54 atoms, 90 k-points): 22 s on 16 vCPUs (AMD EPYC).", "r²SCAN+rVV10 single point (54 atoms, 90 k-points): 32 s on 16 vCPUs (AMD EPYC).", "Together these used 14 vCPU-minutes."]}}